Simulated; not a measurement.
{"formula": "MgGeO3", "space_group": "C2/c", "property": "core-level binding energy in X-ray photoemission", "of": {"line": "O 1s"}, "method": {"name": "HSE06 without the valence electrons' spin–orbit coupling, with a core electron taken out of one atom in a supercell of 60 atoms, and the valence electrons relaxed (ΔSCF)", "program": "dft", "known_error": "In our tests without moments, this calculation in HSE06 missed 25 measured lines of B to Ti by 0.45 eV on average, mostly on the low side."}, "notes": ["The hole leaves the supercell charged. The DFT code adds 0.75 eV for its periodic images, with the electrons' permittivity of 3.1 to 3.2 that it gives in r²SCAN.", "Counted from the valence band's top, an energy tells as much of that top as of the atom's charge, and a spectrum that is counted from the Fermi level would lie higher.", "The sites of O are numbered as the structure lists them, and a value without a site is the mean over its atoms.", "The energies are the calculation's own, with no measured line to set their scale. In the supercell, the DFT code's search for a lower state of the electrons was off. Satellites, vibrations and surfaces are left out.", "The remaining notes are on the crystal's structure and ground state.", "The gap in r²SCAN is typically 20 to 30% too narrow, by our tests."], "structure": {"cell": {"a": 9.603, "b": 8.932, "c": 5.162, "beta": 100.84}, "sites": [["Mg", "4e", 0, 0.0925, 0.25], ["Mg", "4e", 0, 0.7304, 0.25], ["Ge", "8f", 0.1997, 0.4052, 0.29], ["O", "8f", 0.116, 0.0904, 0.6309], ["O", "8f", 0.1172, 0.2566, 0.1182], ["O", "8f", 0.1389, 0.4302, 0.5982]], "relaxed_in": "r²SCAN", "starting_structure": "a measured one from the Crystallography Open Database"}, "values": {"binding_energy_from_the_valence_band_top_eV": 527.63, "binding_energy_from_the_valence_band_top_by_site_eV": {"O1": 527.5, "O2": 527.05, "O3": 528.35}, "counted_from": "the valence band's top"}, "ground_state": {"method": "r²SCAN", "program": "dft", "energy_above_hull_meV_per_atom": 0, "magnetic_order": "none"}, "notes_on_the_results": {"notes": ["The same calculation in plain r²SCAN gives a mean of 529.16 eV. Part of that difference is the core's own, and alike in all of the element's crystals."]}, "run_times": {"this_property": ["HSE06 single point (20 atoms, 27 k-points): 35 s on 16 vCPUs (AMD EPYC).", "r²SCAN DFPT permittivity and Born charges with their ground state (20 atoms, 48 k-points, 96-point k-mesh for the field's response in a reduced basis): 1.8 min on 16 vCPUs (Intel Xeon).", "pydefect, image-charge correction: 2 s on 4 vCPUs (AMD EPYC).", "HSE06 ΔSCF core-level binding energy from a ground state and a spin-polarised core-hole run, 3 runs (60 atoms, 9 k-points): 18 to 22 min each on 16 vCPUs (AMD EPYC), summing to 59 min.", "r²SCAN single point (20 atoms, 27 k-points): 3 s on 4 vCPUs (AMD EPYC).", "r²SCAN ΔSCF core-level binding energy from a ground state and a spin-polarised core-hole run, 3 runs (60 atoms, 9 k-points): 38 s to 2.0 min each on 16 vCPUs (AMD EPYC), summing to 3.4 min.", "Together these used 17 vCPU-hours."]}}